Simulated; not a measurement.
{"property": "capture of carriers at a defect's level", "host": "α-Al₂O₃", "formula": "Al2O3", "space_group": "R-3c", "defect": "C on a site of Al next to Ge on a site of Al", "symbol": "C_Al–Ge_Al", "level": "(+1/0)", "series": ["Capture at the levels of C_Al–Ge_Al in α-Al₂O₃", "Capture at the (+1/0) level of C_Al in α-Al₂O₃, alone and with a neighbouring defect", "Capture at the (+1/0) level of Ge_Al in α-Al₂O₃, alone and with a neighbouring defect"], "method": "Every value is calculated by DFT, and not measured, in our plane-wave PAW DFT code. Each is under its method's name: the screened hybrid HSE06; DD-r²SCAN, which is r²SCAN with a share of 1/ε∞ = 0.322 of unscreened exact exchange; the middle-range hybrid HISS; or plain r²SCAN, whose gap is too narrow. The cell has 190 sites, on r²SCAN's lattice, with one mean-value k-point and smooth cutoffs centred on 510 eV (HSE06 and HISS) and 540 eV (DD-r²SCAN and r²SCAN). Each charge's start came from a search of many sites, shapes and spins in r²SCAN and HSE06, on an earlier build. HSE06 relaxed those starts. To find two states that a downhill path joins, one charge's structure is then given the other charge and relaxed. Each method relaxed both states at those spins, and followed each along the line through the minima, with closed shells kept unpolarised. Lower electronic states were searched for at both minima's structures, and not at the other points. The points take a looser SCF tolerance than the default, which moved a test's energy by under 0.2 meV. Where the carrier leaves its orbital on the defect, the difference of the two curves is extended as a straight line. Levels have Kumagai and Oba's correction (Phys. Rev. B 89, 195205), and count from that method's own band edges. The ions beyond the cell are added, as a second vibration that a point charge displaces, to the relaxation energies, Huang–Rhys factors, light, barriers and cross-sections. Cross-sections follow Alkauskas, Yan and Van de Walle (Phys. Rev. B 90, 075202), on each method's anharmonic curves. All take HSE06's electron–phonon coupling with the bands within 26 meV of the edge, uncorrected for the cell's charge, and a point charge's Sommerfeld factor at HSE06's harmonic mean mass. That analysis is by our own code. There is no spin–orbit coupling, dispersion term, vibrational entropy or narrowing of the gap by vibrations.", "lab_check": {"result": "This kind missed most of the marks that were set before it was compared with measurements. Only its levels passed. The figures are HSE06's, mostly for Si, Ge and GaN, and no gate oxide or silicon nitride was checked.", "levels": "Passed in HSE06 and DD-r²SCAN, and missed in the other two. 55 of 57 were found, and missed by 0.13 eV on average (10% of the gap), and by up to 0.67. DD-r²SCAN's missed by 0.13, HISS's by 0.18 and r²SCAN's by 0.28. Differences within a host missed by 0.14 eV, which is 90% of their mean size, though those over 0.2 eV had the right sign in 93% of pairs. The only three in oxides (Ga₂O₃ and ZnO) were all about 0.4 eV too shallow (34 to 71% of their depth). HSE06's gaps of GaN and AlN are 8% too narrow, and the other hybrids' 5 to 16% too wide. Oxides' gaps may be further off.", "relaxation_energies": "Missed. 20 were too large by 0.17 eV on average (53% of the measured mean), as an offset and not a factor, and the other hybrids' were larger still. In GaN about 0.07 eV of that comes from how the measured ones are defined. Changes within a host were good to 28%, and those over 0.1 eV had the right sign in 96% of pairs. Ten phonon energies were 37% too low, largely as they leave out the ions beyond the cell.", "light": "Missed. All 16 energies were too low, by 0.45 eV on average (17%; DD-r²SCAN's missed by 12% and HISS's by 11%) and by up to 1.3 in ZnO, though changes over 0.2 eV within a host all had the right sign. Ten widths in GaN were within 11% on average, but their order was unreliable.", "cross_sections": "Missed badly. 30 of 44 got a value. The 16 that release under three times their relaxation energy were off by a median factor of 10, and by up to 10⁵. The other 14 were off by a median factor of about 6,000, and by up to 10¹⁰ or more, nearly all too low, as were all 7 at attractive centres.", "barriers": "Missed. The cross-sections' own had a value for only 11, which missed by 0.02 eV on average, or as much as their size. Of the 16 classical barriers on the curves, 8 were under 0.1 eV, and the rest were 0.12 to 2.3 eV. So a high barrier or a small cross-section here doesn't show that the real capture is slow."}, "known_error": "A random sample, of 69 levels of 25 defects, was repeated in HSE06 in a cell about twice as large, at one k-point. In gaps over 2 eV the levels moved by 0.3% of the gap on average, the relaxation energies by 1.5% of their mean and the barriers by 5% of theirs. In narrower gaps those were 1.3%, 7% and 27%, the last mostly in a few cases. Cross-sections typically moved under twofold, but at worst by over 10⁵ (in Ge). By the later, fuller set of those repeats, about one in nine distances between the minima, and one in seven Huang–Rhys factors, moved by 10% or more. Searching 26 crossings in all coordinates changed their barriers by about 20% of their mean, and lowered 5 by over 0.1 eV. In a small cell, VASP's HSE06 repeated 172 sums of the two relaxation energies to 0.3% of their mean in the wider gaps, and to 0.5% in the narrower. In one more it ended in another electronic state, and was 55% higher. A barrier that rests on an extended curve is rough. Searching 61 defects again, with three times the random moves, found a lower state at 7 of their 183 stable charges (4%).", "definitions": "Q is the mass-weighted distance along the straight line from the higher charge's minimum (x = 0) to the lower's (x = 1). A charge's relaxation energy is its energy at the other's structure above its own minimum. Its phonon energy is from the cell's curvature along Q about that minimum, and its Huang–Rhys factor counts the phonons in its relaxation. A barrier on the curves is the least classical energy at which the two states meet, with the carrier at its band's edge. Tunnelling or a crossing off the line can make a real activation energy far lower, and a repulsive centre's field adds to it. Marcus's is (released − λ)²/4λ, for the mean relaxation energy λ, where the two are within twofold. A capture is inverted if it releases more than the final charge's relaxation energy. Light's energies are vertical ones, between the level and that band's edge. They're given where they lie in the gap and both charges keep the carrier on the defect, and don't show that it glows. A width is at half height, for a Gaussian. It takes one vibration along the line for all those in the cell, and so is narrower than they would give wherever soft and stiff ones both take part. A cross-section is for direct capture by many phonons alone, into one final structure, and is the coefficient over √(3kT/m), with the density-of-states mass. It leaves out capture through excited or hydrogen-like states, other vibrations, Auger capture and light, so a real one can be far larger. The carrier is taken to be in its band, though many oxides trap holes by themselves. A host's atom between the sites, with an empty site beside it, has sometimes just swung aside by about 1 Å, with its bonds whole. A small v is a vacancy.", "notes_with_values_in_HSE06_unless_they_name_another_method": ["Some of these results are doubtful; see the notes after them."], "band_gap_eV": {"HSE06": 8.11, "DD-r²SCAN": 10.15, "HISS": 9.45, "r²SCAN": 7.15}, "level_above_valence_band_eV": {"HSE06": 4.74, "DD-r²SCAN": 5.98, "HISS": 5.51, "r²SCAN": 3.97}, "distance_between_the_minima_u½Å": {"HSE06": 2.54, "DD-r²SCAN": 2.6, "HISS": 2.63, "r²SCAN": 2.52}, "longest_move_of_an_atom_Å": {"HSE06": 0.34, "DD-r²SCAN": 0.36, "HISS": 0.37, "r²SCAN": 0.34}, "part_of_each_relaxation_energy_from_ions_beyond_the_cell_eV": 0.39, "states": [{"charge": 1, "net_spin_μB": 1, "structure_in_HSE06": "One C lies between the sites, with 3 O at 1.39 Å. One Ge lies on a 6-fold site of Al, with 6 O at 1.85 to 1.93 Å. A 6-fold site of Al is empty, 1.12 Å from the C and 2.48 Å from the Ge. Those two atoms are 3.60 Å apart.", "relaxation_energy_eV": {"HSE06": 2.73, "DD-r²SCAN": 2.97, "HISS": 2.97, "r²SCAN": 2.69}, "phonon_energy_meV": {"HSE06": 53, "DD-r²SCAN": 54, "HISS": 53, "r²SCAN": 53}, "Huang_Rhys_factor": {"HSE06": 48.0, "DD-r²SCAN": 51.0, "HISS": 52.0, "r²SCAN": 47.0}}, {"charge": 0, "net_spin_μB": 0, "structure_in_HSE06": "One C lies between the sites, with 3 O at 1.48 Å and 1 Al at 2.09 Å. One Ge lies on a 6-fold site of Al, with 6 O at 1.85 to 1.93 Å. A 6-fold site of Al is empty, 1.43 Å from the C and 2.48 Å from the Ge. Those two atoms are 3.91 Å apart.", "relaxation_energy_eV": {"HSE06": 2.61, "DD-r²SCAN": 2.78, "HISS": 2.76, "r²SCAN": 2.57}, "phonon_energy_meV": {"HSE06": 70, "DD-r²SCAN": 71, "HISS": 71, "r²SCAN": 69}, "Huang_Rhys_factor": {"HSE06": 35.0, "DD-r²SCAN": 37.0, "HISS": 37.0, "r²SCAN": 35.0}}], "electron_capture": {"reaction": "C_Al–Ge_Al(+1) + e⁻ → C_Al–Ge_Al(0)", "centre": "attractive", "energy_released_eV": {"HSE06": 3.37, "DD-r²SCAN": 4.17, "HISS": 3.94, "r²SCAN": 3.19}, "barrier_on_the_curves_eV": {"r²SCAN": 0.08}, "Marcus's_barrier_eV": {"HSE06": 0.05, "DD-r²SCAN": 0.15, "HISS": 0.1, "r²SCAN": 0.03}, "emitted_light_eV": {"HSE06": 0.77, "DD-r²SCAN": 1.38, "HISS": 1.18, "r²SCAN": 0.62}, "its_width_at_0_K_eV": {"DD-r²SCAN": 0.81, "HISS": 0.8}, "absorbed_light_that_frees_the_carrier_eV": {"HSE06": 6.1, "DD-r²SCAN": 7.13, "HISS": 6.9, "r²SCAN": 5.87}, "direct_multiphonon_cross_section_at_300_K_cm²": {"HSE06": 5.7e-14, "DD-r²SCAN": 8.6e-16, "HISS": 4.4e-15, "r²SCAN": 1.1e-13}, "its_range_among_the_hybrids_in_decades": 1.8, "in_HSE06": {"coupling_eV_per_u½Å": 0.088, "coupling_taken_at": "C_Al–Ge_Al(0)", "Sommerfeld_factor_at_300_K": 10.0, "coefficient_at_300_K_cm³_per_s": 1.1e-06, "cross_section_cm²": {"150 K": 8.9e-14, "450 K": 5.2e-14}, "its_activation_energy_near_300_K_eV": -0.01}}, "hole_capture": {"reaction": "C_Al–Ge_Al(0) + h⁺ → C_Al–Ge_Al(+1)", "centre": "neutral", "energy_released_eV": {"HSE06": 4.74, "DD-r²SCAN": 5.98, "HISS": 5.51, "r²SCAN": 3.97}, "Marcus's_barrier_eV": {"HSE06": 0.4, "DD-r²SCAN": 0.84, "HISS": 0.61, "r²SCAN": 0.17}, "emitted_light_eV": {"HSE06": 2.02, "DD-r²SCAN": 3.02, "HISS": 2.54, "r²SCAN": 1.28}, "its_width_at_0_K_eV": {"HSE06": 0.93, "DD-r²SCAN": 0.98, "HISS": 0.98, "r²SCAN": 0.89}, "absorbed_light_that_frees_the_carrier_eV": {"HSE06": 7.35, "DD-r²SCAN": 8.76, "HISS": 8.27, "r²SCAN": 6.53}, "direct_multiphonon_cross_section_at_300_K_cm²": {"HSE06": 7.6e-19, "DD-r²SCAN": 9e-23, "HISS": 1.5e-20, "r²SCAN": 1.6e-16}, "its_range_among_the_hybrids_in_decades": 3.9, "in_HSE06": {"coupling_eV_per_u½Å": 0.036, "coupling_taken_at": "C_Al–Ge_Al(+1)", "Sommerfeld_factor_at_300_K": 1.0, "coefficient_at_300_K_cm³_per_s": 6.1e-12, "cross_section_cm²": {"150 K": 6.4e-19, "450 K": 1.6e-18}, "its_activation_energy_near_300_K_eV": 0.03}}, "agreement_between_methods": {"the_level_lies": {"in the gap's upper half": "HSE06, DD-r²SCAN, HISS and r²SCAN"}, "the_lower_barrier_on_the_curves_is": {"the electron's": "HSE06, DD-r²SCAN, HISS and r²SCAN"}, "the_electron's_capture_is": {"inverted": "HSE06, DD-r²SCAN, HISS and r²SCAN"}, "the_hole's_capture_is": {"inverted": "HSE06, DD-r²SCAN, HISS and r²SCAN"}, "range_of_λ_among_the_hybrids_as_percent_of_its_mean": 7}, "atoms_in_HSE06": {"orbital_that_takes_the_carrier": "By Löwdin's projections at x = 0.5 and one k-point, which can make like atoms differ, it has 57% on C1 (mostly p), 6% on O1 (mostly p), 6% on O3 (mostly p), 6% on O2 (mostly p) and 5% on Al1 (mostly p), and 1% on the half of the atoms that is furthest from the defect.", "bonds_and_near_distances_that_change_most_Å_from_+1_to_0": ["Al1–C1 2.753 → 2.093", "Al1–O14 1.961 → 2.203", "Al1–O12 1.961 → 2.203", "Al1–O13 1.961 → 2.203", "O2–C1 1.386 → 1.481", "O1–C1 1.386 → 1.481"], "columns": "atom | place at x = 0, in Å from the defect's middle | move to x = 1, in Å | moments at x = 0 and 1, in μB | Bader charges likewise", "nearest_atoms": ["C1 | 0.00 0.00 1.57 | 0.00 0.00 0.32 | 0.54 0.00 | 1.63 0.84", "Ge1 | 0.00 0.00 -2.03 | 0.00 0.00 0.00 | 0.00 0.00 | 2.62 2.62", "O1 | 0.73 -1.16 1.35 | 0.04 -0.02 0.07 | 0.09 0.00 | -1.43 -1.43", "O2 | 0.64 1.21 1.35 | 0.00 0.04 0.07 | 0.09 0.00 | -1.43 -1.43", "O3 | -1.37 -0.05 1.35 | -0.04 -0.02 0.07 | 0.09 0.00 | -1.43 -1.43", "O4 | 1.54 0.01 -1.00 | 0.00 0.01 0.00 | 0.00 0.00 | -1.57 -1.57", "O5 | -0.78 1.33 -1.00 | -0.01 -0.01 0.00 | 0.00 0.00 | -1.57 -1.57", "O6 | -0.76 -1.34 -1.00 | 0.01 0.00 0.00 | 0.00 0.00 | -1.57 -1.57", "O7 | 0.73 -1.47 -3.04 | 0.00 0.00 0.00 | 0.00 0.00 | -1.60 -1.60", "O8 | -1.64 0.10 -3.04 | 0.00 0.00 0.00 | 0.00 0.00 | -1.60 -1.60", "O9 | 0.91 1.37 -3.04 | 0.00 0.00 0.00 | 0.00 0.00 | -1.60 -1.60", "O10 | -0.76 -1.51 3.51 | -0.06 -0.11 0.04 | 0.02 0.00 | -1.72 -1.73", "O11 | 1.69 0.10 3.51 | 0.12 0.00 0.04 | 0.02 0.00 | -1.72 -1.73", "Al1 | 0.00 0.00 4.33 | 0.00 0.00 -0.34 | 0.03 0.00 | 2.59 2.57", "O12 | 0.73 -1.26 5.64 | 0.02 -0.01 -0.02 | 0.00 0.00 | -1.72 -1.72", "O13 | -1.46 0.00 5.64 | -0.02 -0.01 -0.02 | 0.00 0.00 | -1.72 -1.72", "O14 | 0.73 1.26 5.64 | 0.00 0.02 -0.02 | 0.00 0.00 | -1.72 -1.72"]}, "curves_in_HSE06": {"columns": "x | Q in u½Å | the cell's energy in eV above its own minimum, of C_Al–Ge_Al(+1) | of C_Al–Ge_Al(0). Brackets mark a point that the curve leaves out, as one charge's electrons are changing their state there or before it, and a dash one that wasn't obtained.", "points": ["-1.16 | -2.95 | 2.617 | (6.426)", "-0.84 | -2.14 | 1.392 | (5.076)", "-0.54 | -1.37 | 0.587 | 3.996", "-0.25 | -0.64 | 0.132 | 3.045", "0.00 | 0.00 | 0.000 | 2.213", "0.25 | 0.63 | 0.137 | 1.410", "0.50 | 1.27 | 0.559 | 0.708", "0.75 | 1.90 | 1.281 | 0.201", "1.00 | 2.54 | 2.331 | 0.000", "1.22 | 3.09 | 3.544 | 0.195", "1.37 | 3.48 | 4.628 | 0.636", "1.53 | 3.88 | (5.945) | 1.445", "1.68 | 4.25 | (7.387) | 2.657"]}, "host_crystal": {"primitive_cell_Å": ["-4.7596 0.0000 0.0000", "2.3798 -4.1219 0.0000", "-2.3798 1.3740 4.3321"], "supercell_matrix": [[-2, -3, -1], [0, 2, -1], [3, 0, -1]], "nearest_image_Å": 12.7, "means_over_directions_in_r²SCAN": {"optical_permittivity": 3.1, "static_permittivity": 10.1, "mean_longitudinal_optical_phonon_meV": 108}, "masses_of_one_band_and_valley_in_HSE06": {"electron": {"density_of_states": 0.38, "harmonic_mean": 0.38}, "hole": {"density_of_states": 2.1, "harmonic_mean": 0.9}}}, "notes_on_the_results": {"notes_with_values_in_HSE06_unless_they_name_another_method": ["In C_Al–Ge_Al(+1), C has left its site.", "In C_Al–Ge_Al(0), C has left its site."]}, "run_times": ["HSE06 relaxation and search for lower electronic states in our DFT code, 3 runs (190 atoms): 19 to 24 s each on one H100.", "HSE06 in our DFT code: both charges' relaxations, the points of both curves, and the searches for lower electronic states (190 atoms): 196 s on one H100.", "HSE06 relaxation of the perfect supercell, and band edges in the primitive cell, in our DFT code (190 atoms): 22 s on one H200.", "HSE06 electron–phonon couplings with the band edges in our DFT code (190 atoms): 103 s on one H100.", "DD-r²SCAN in our DFT code: both charges' relaxations, the points of both curves, and the searches for lower electronic states (190 atoms): 218 s on one H100.", "DD-r²SCAN relaxation of the perfect supercell, and band edges in the primitive cell, in our DFT code (190 atoms): 14 s on one H200.", "HISS in our DFT code: both charges' relaxations, the points of both curves, and the searches for lower electronic states (190 atoms): 362 s on one H100.", "HISS relaxation of the perfect supercell, and band edges in the primitive cell, in our DFT code (190 atoms): 28 s on one H200.", "r²SCAN in our DFT code: both charges' relaxations, the points of both curves, and the searches for lower electronic states (190 atoms): 603 s on 32 vCPUs (Intel Xeon 6975P-C).", "r²SCAN relaxation of the perfect supercell, and band edges in the primitive cell, in our DFT code (190 atoms): 12 s on 32 vCPUs (AMD EPYC)."]}